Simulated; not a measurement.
{"formula": "LaNi4Ir", "space_group": "Cmmm", "property": "relaxed structure and formation energy", "method": {"name": "r²SCAN", "program": "dft", "known_error": "On magnetic metals in our tests, it missed measured formation enthalpies by 0.08 eV per atom and volumes by 2% on average. Its competing phases and elements may have used any of our builds. Put on one zero, their energies agreed within 0.13 meV per atom in nine of ten, but about one magnetic run in fifty ended in another state."}, "notes": ["A learned potential took the relaxation's first steps, and DFT finished it. No distortion of lower symmetry was looked for, except any that an order of spins or orbitals brings, so the crystal may be unstable against one.", "The values with spin–orbit coupling rest on a further run, with no atom moved and the spins started along c. All the others leave it out.", "The hull is built from a list of measured and predicted phases of these elements, in the same method. Most of those were relaxed by a learned potential and then loosely by DFT, which in a few left the potential's cell as it was.", "In our tests the cohesive energies of 22 transition metals missed by 0.4 eV per atom on average, and a compound carries its elements' errors in proportion.", "The states at the Fermi level are averaged over about 0.1 eV.", "A label such as Ni1 counts that element's sites, in the structure's order.", "The formation energy is relative to double hcp La, ferromagnetic fcc Ni and fcc Ir.", "Our list of phases has no other structure of this formula, so none was compared."], "caution": "Some of these results are doubtful; see the notes after them.", "structure": {"cell": {"a": 4.965, "b": 8.919, "c": 3.986}, "sites": [["La", "2a", 0, 0, 0], ["Ni", "4f", 0.25, 0.25, 0.5], ["Ni", "4i", 0, 0.3251, 0], ["Ir", "2c", 0.5, 0, 0.5]], "relaxed_in": "r²SCAN", "before_relaxation": {"source": "a guess, made by putting other elements into another crystal's structure, and relaxing or resizing it with learned potentials", "space_group": "Cmmm", "cell": {"a": 4.958, "b": 8.927, "c": 3.978}, "sites": [["La", "2a", 0, 0, 0], ["Ni", "4f", 0.25, 0.25, 0.5], ["Ni", "4i", 0, 0.3236, 0], ["Ir", "2c", 0.5, 0, 0.5]]}}, "values": {"formation_energy_eV_per_atom": -0.317, "energy_above_hull_meV_per_atom": 3, "cohesive_energy_eV_per_atom": 5.26, "band_gap_eV": 0.0, "states_at_fermi_level_per_eV_per_atom": 0.8, "unenhanced_sommerfeld_coefficient_mJ_per_K2_per_mol_of_atoms": 1.88, "density_g_per_cm3": 10.65, "volume_Å3_per_atom": 14.71, "magnetic_order": "ferromagnetic", "kind_of_order_is_decided_in_this_method": true, "net_moment_μB_per_formula_unit": 1.68, "formation_energy_with_spin_orbit_eV_per_atom": -0.32, "band_gap_with_spin_orbit_eV": 0.0, "states_at_fermi_level_with_spin_orbit_per_eV_per_atom": 0.84, "dimensions_of_bonding": 3, "is_polar": false, "nearest_neighbours_Å": {"Ni–Ni": 2.44, "Ni–Ir": 2.53, "La–Ni": 2.9}, "neighbours": {"La": "14 Ni (2 at 2.90, 4 at 2.93 and 8 at 3.24 Å), 4 Ir at 3.18 Å and 2 La at 3.99 Å", "Ni1": "6 Ni (4 at 2.44 and 2 at 2.48 Å), 2 Ir at 2.55 Å and 4 La at 3.24 Å [icosahedron]", "Ni2": "7 Ni (4 at 2.44, 2 at 2.82 and 1 at 3.12 Å), 2 Ir at 2.53 Å and 3 La (1 at 2.90 and 2 at 2.93 Å)", "Ir": "8 Ni (4 at 2.53 and 4 at 2.55 Å) and 4 La at 3.18 Å [distorted icosahedron]"}, "shortest_distances_of_other_pairs_Å": {"Ir–Ir": 3.99}, "lowest_mixture_of_other_formulas": [{"formula": "LaNi5", "space_group": "P6/mmm", "share_of_atoms": 0.5, "formation_energy_eV_per_atom": -0.235, "structure_is_from": "the Materials Project"}, {"formula": "LaNi3Ir2", "space_group": "P6/mmm", "share_of_atoms": 0.5, "formation_energy_eV_per_atom": -0.404, "structure_is_by_analogy": true}], "energy_above_that_mixture_meV_per_atom": 3}, "notes_on_the_results": {"notes": ["The relaxed crystal is itself among the listed phases, one built by analogy with a form of LaNi₄Rh.", "DFT often gives a metal weak moments that the real one lacks, so this one's may not be real."]}, "run_times": {"relaxation_and_ground_state": ["The learned potential PET-OMat, first guess at the structure, which DFT may not use (6 atoms): 10 s on 4 vCPUs (AMD EPYC).", "r²SCAN single point, 14 runs: from 5 s (6 atoms, 360 k-points, light settings) to 38 s (6 atoms, 960 k-points, spin-polarised) on 4 vCPUs (AMD EPYC), summing to 4.8 min.", "r²SCAN single point, 7 runs (12 atoms, spin-polarised): from 10 s (180 k-points, light settings) to 22 s (480 k-points) on 16 vCPUs (AMD EPYC), summing to 1.7 min.", "r²SCAN relaxation, 2 runs (spin-polarised): 12 s (6 atoms, 420 k-points, 5 steps) and 49 s (12 atoms, 480 k-points, 6 steps) on 16 vCPUs (AMD EPYC).", "r²SCAN single point with band energies (6 atoms, 960 k-points, bands at 393 k-points, spin-polarised): 22 s on 16 vCPUs (AMD EPYC).", "r²SCAN single point with density of states (6 atoms, 216 k-points, 1,728-point k-mesh for the density of states, spin-polarised): 14 s on 16 vCPUs (AMD EPYC).", "r²SCAN+SOC single point with density of states (6 atoms, 216 k-points, 1,728-point k-mesh for the density of states): 34 s on 16 vCPUs (AMD EPYC).", "Together these used 82 vCPU-minutes."]}}